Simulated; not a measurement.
{"formula": "Sc11Pt4Ga9", "space_group": "Cmmm", "property": "relaxed structure and formation energy", "method": {"name": "r²SCAN", "program": "dft", "known_error": "On alloys and other crystals with few anions or none in our tests, it missed measured formation enthalpies by 0.05 eV per atom and volumes by 1.5% on average. Its competing phases and elements may have used any of our builds. Put on one zero, their energies agreed within 0.13 meV per atom in nine of ten, but about one magnetic run in fifty ended in another state."}, "notes": ["A learned potential took the relaxation's first steps, and DFT finished it. No distortion of lower symmetry was looked for, except any that an order of spins or orbitals brings, so the crystal may be unstable against one.", "The values with spin–orbit coupling rest on a further run, with no atom moved. All the others leave it out.", "The hull is built from a list of measured and predicted phases of these elements, in the same method. Most of those were relaxed by a learned potential and then loosely by DFT, which in a few left the potential's cell as it was.", "In our tests the cohesive energies of 22 transition metals missed by 0.4 eV per atom on average, and a compound carries its elements' errors in proportion.", "The states at the Fermi level are averaged over about 0.1 eV.", "A label such as Sc1 counts that element's sites, in the structure's order.", "The formation energy is relative to hcp Sc (ferromagnetic in r²SCAN, unlike the real metal; the moments lower that metal by about 40 meV per Sc atom), fcc Pt and α-Ga.", "Our list of phases has no other structure of this formula, so none was compared."], "structure": {"cell": {"a": 13.315, "b": 20.102, "c": 3.323}, "sites": [["Sc", "2a", 0, 0, 0], ["Sc", "4g", 0.2999, 0, 0], ["Sc", "4i", 0, 0.1619, 0], ["Sc", "4i", 0, 0.3691, 0], ["Sc", "8p", 0.2349, 0.1743, 0], ["Pt", "8q", 0.1564, 0.3976, 0.5], ["Ga", "2c", 0.5, 0, 0.5], ["Ga", "8q", 0.1036, 0.263, 0.5], ["Ga", "8q", 0.1402, 0.072, 0.5]], "relaxed_in": "r²SCAN", "before_relaxation": {"source": "a calculated one from the Alexandria database", "space_group": "Cmmm", "cell": {"a": 13.39, "b": 20.25, "c": 3.325}, "sites": [["Sc", "2a", 0, 0, 0], ["Sc", "4g", 0.2957, 0, 0], ["Sc", "4i", 0, 0.1617, 0], ["Sc", "4i", 0, 0.3669, 0], ["Sc", "8p", 0.2347, 0.1744, 0], ["Pt", "8q", 0.1558, 0.3982, 0.5], ["Ga", "2c", 0.5, 0, 0.5], ["Ga", "8q", 0.1048, 0.2623, 0.5], ["Ga", "8q", 0.1386, 0.073, 0.5]]}}, "values": {"formation_energy_eV_per_atom": -0.9, "energy_above_hull_meV_per_atom": 26, "cohesive_energy_eV_per_atom": 4.76, "band_gap_eV": 0.0, "states_at_fermi_level_per_eV_per_atom": 0.43, "unenhanced_sommerfeld_coefficient_mJ_per_K2_per_mol_of_atoms": 1.02, "density_g_per_cm3": 7.1, "volume_Å3_per_atom": 18.53, "magnetic_order": "none", "formation_energy_with_spin_orbit_eV_per_atom": -0.894, "band_gap_with_spin_orbit_eV": 0.0, "states_at_fermi_level_with_spin_orbit_per_eV_per_atom": 0.44, "dimensions_of_bonding": 3, "is_polar": false, "nearest_neighbours_Å": {"Sc–Pt": 2.63, "Ga–Ga": 2.76, "Pt–Ga": 2.78, "Sc–Ga": 2.89}, "neighbours": {"Sc1": "8 Ga at 2.89 Å and 4 Sc (2 at 3.26 and 2 at 3.32 Å) [cuboctahedron]", "Sc2 and Sc4": "4 Pt at 2.71 to 2.73 Å, 6 Ga at 3.04 to 3.14 Å and 2 Sc at 3.32 Å", "Sc3": "8 Ga (4 at 2.96 and 4 at 3.08 Å) and 5 Sc (2 at 3.14, 1 at 3.26 and 2 at 3.32 Å)", "Sc5": "2 Pt at 2.63 Å (78° apart), 6 Ga (2 at 2.93 and 4 at 3.00 Å) and 4 Sc (1 at 3.07, 1 at 3.14 and 2 at 3.32 Å)", "Pt": "6 Sc (2 at 2.63, 2 at 2.71 and 2 at 2.73 Å) and 3 Ga (1 at 2.78, 1 at 2.80 and 1 at 2.93 Å)", "Ga1": "4 Pt at 2.93 Å, 8 Sc (4 at 3.11 and 4 at 3.14 Å) and 2 Ga at 3.32 Å", "Ga2": "3 Ga (1 at 2.76 and 2 at 3.32 Å), 1 Pt at 2.80 Å and 8 Sc (2 at 2.96, 4 at 3.00 and 2 at 3.04 Å) [distorted anticuboctahedron]", "Ga3": "1 Pt at 2.78 Å, 8 Sc at 2.89 to 3.08 Å and 3 Ga (1 at 2.90 and 2 at 3.32 Å)"}, "shortest_distances_of_other_pairs_Å": {"Pt–Pt": 3.32}, "lowest_mixture_of_other_formulas": [{"formula": "Sc2PtGa", "space_group": "P2_1/m", "share_of_atoms": 0.556, "formation_energy_eV_per_atom": -1.037, "structure_is_by_analogy": true}, {"formula": "Sc3PtGa5", "space_group": "P-62m", "share_of_atoms": 0.25, "formation_energy_eV_per_atom": -0.868, "structure_is_by_analogy": true}, {"formula": "ScGa", "space_group": "Cmcm", "share_of_atoms": 0.194, "formation_energy_eV_per_atom": -0.683, "structure_is_from": "the Materials Project"}], "energy_above_that_mixture_meV_per_atom": 26}, "notes_on_the_results": {"notes": ["The relaxed crystal is itself among the listed phases, one from Alexandria.", "No lower state came from starting with parallel or opposed spins. The first, coarse run had moments, which died in the relaxation."]}, "run_times": {"relaxation_and_ground_state": ["The learned potential PET-MAD, first guess at the structure, which DFT may not use (24 atoms): 13 s on 4 vCPUs (Intel Xeon).", "r²SCAN single point (24 atoms, 24 k-points, spin-polarised): 46 s on 4 vCPUs (Intel Xeon).", "r²SCAN single point, 13 runs: from 7 s (24 atoms, 112 k-points, light settings) to 80 s (48 atoms, 56 k-points, spin-polarised, light settings) on 16 vCPUs (AMD EPYC), summing to 6.7 min.", "r²SCAN relaxation, 3 runs (24 atoms): from 27 s (216 k-points, 4 steps) to 71 s (99 k-points, spin-polarised, 6 steps) on 16 vCPUs (AMD EPYC), summing to 2.7 min.", "r²SCAN single point with band energies (24 atoms, 108 k-points, bands at 111 k-points): 31 s on 16 vCPUs (AMD EPYC).", "r²SCAN single point with density of states (24 atoms, 81 k-points, 648-point k-mesh for the density of states): 26 s on 16 vCPUs (AMD EPYC).", "r²SCAN+SOC single point with density of states (24 atoms, 81 k-points, 648-point k-mesh for the density of states): 1.8 min on 16 vCPUs (AMD EPYC).", "Together these used 3.3 vCPU-hours."]}}